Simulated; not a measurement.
{"formula": "MnN2S2", "space_group": "P-1", "property": "effective masses", "method": {"name": "r²SCAN+rVV10 without spin–orbit coupling or phonons, as the bare bands' conductivity masses, averaged over each edge's carriers at 300 K", "program": "The DFT code and BoltzTraP2 26.3.1", "known_error": "We have no test on magnets, whose masses depend strongly on the functional."}, "notes": ["The layers lie in the ab plane.", "A carrier's mass is the harmonic mean over directions.", "The distance to the next band is the least at one k-point, among the states within 0.1 eV of the edge.", "The moments are held in their order, which a real crystal may have lost at 300 K. Another order, even of nearly the same energy, can halve or double a heavy mass.", "Values are capped at 50 mₑ. A heavier mass is only rough, and the interpolation's noise can make it far too light.", "The remaining notes are on the crystal's structure and ground state.", "The crystal's structure is within 0.1 Å of space group C2/m.", "Without a U, the gap in r²SCAN+rVV10 of a compound with moments on an open d shell can be several times too narrow.", "r²SCAN+rVV10 can choose the wrong magnetic order, or give one to a crystal that really has none."], "caution": "Some of these results are doubtful; see the notes after them.", "values": {"electron_mass_mₑ": 1.3, "electron_masses_by_direction_mₑ": {"along a": 0.5, "normal to the ac plane": 4.8, "at 3° from the normal to the ab plane": "over 50"}, "electron_mass_within_layers_mₑ": 0.9, "electron_density_of_states_mass_mₑ": 5.5, "effective_density_of_conduction_states_at_300_K_per_cm3": 3.2e+20, "distance_to_the_next_conduction_band_of_its_spin_eV": 0.07, "hole_mass_mₑ": 0.6, "hole_masses_by_direction_mₑ": {"at 6° from b": 0.3, "at 6° from a": 0.6, "normal to the ab plane": "over 50"}, "hole_mass_within_layers_mₑ": 0.4, "hole_density_of_states_mass_mₑ": 1.6, "effective_density_of_valence_states_at_300_K_per_cm3": 4.8e+19, "distance_to_the_next_valence_band_of_its_spin_eV": 0.02}, "structure": {"cell": {"a": 3.358, "b": 5.767, "c": 9.61, "alpha": 88.12, "beta": 85.89, "gamma": 89.88}, "sites": [["Mn", "2i", 0.25, 0.246, 0.0006], ["N", "2i", 0.1961, 0.2359, 0.4501], ["N", "2i", 0.3038, 0.2654, 0.5528], ["S", "2i", 0.2226, 0.5771, 0.135], ["S", "2i", 0.2782, 0.9231, 0.8601]], "relaxed_in": "r²SCAN+rVV10", "starting_structure": "a calculated one from the Alexandria database"}, "ground_state": {"method": "r²SCAN+rVV10", "program": "dft", "energy_above_hull_meV_per_atom": 17, "magnetic_order": "antiferromagnetic"}, "notes_on_the_results": {"notes": ["Electrons: 0.50 mₑ along a, 4.85 normal to the ac plane and 75 at 3° from the normal to the ab plane, with a harmonic mean of 1.35. Within the layers the mass runs from 0.50 mₑ along a to 4.86 along b, with a harmonic mean of 0.90. Their density-of-states mass, with all bands and valleys, is 5.49 mₑ. At the edge's own wavevector, the next band of its spin lies 0.20 eV higher. Among the states within 0.1 eV of the edge, that vertical distance falls to about 0.07 eV.", "Holes: 0.30 mₑ at 6° from b, 0.60 at 6° from a and 9200 normal to the ab plane, with a harmonic mean of 0.60. Within the layers the mass runs from 0.30 mₑ at 6° from b to 0.60 at 6° from a, with a harmonic mean of 0.40. Their density-of-states mass, with all bands and valleys, is 1.55 mₑ. At the edge's own wavevector, the next band of its spin lies 0.07 eV lower. Among the states within 0.1 eV of the edge, that vertical distance falls to about 0.02 eV.", "HSE06 puts a band edge in another valley, so the masses may differ from these.", "The magnetic cell is twice as large as the crystal's primitive cell. That folds the bands, so the next band can be the same one, brought from another wavevector.", "The remaining notes are on the crystal's structure and ground state.", "The crystal's relaxation began in space group C2/m with 5 atoms in the primitive cell, and didn't keep that symmetry.", "A non-collinear magnetic order, of which none was calculated, is likely to be lower."]}, "run_times": {"this_property": ["r²SCAN+rVV10 single point with band energies, 6 runs (20 atoms, 144 k-points, spin-polarised): from 19 s (bands at 2 k-points) to 65 s (bands at 320 k-points) on 16 vCPUs (AMD EPYC), summing to 4.4 min.", "BoltzTraP2, band interpolation and Boltzmann transport (20 atoms, 12 bands, 597 irreducible k-points): 8 s on 4 vCPUs (Intel Xeon).", "Together these used 70 vCPU-minutes."]}}